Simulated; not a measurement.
{"series": "Wet etching by HF, with 6 further water molecules: Si–SiH₃, with OH or SiH₃ on the centre", "what_changes": "the number of SiH₃ groups on the centre", "about": "These values are gathered from the members' own records, and the series may have further members that aren't given here. A pair of members is compared in the methods that have both. The methods disagree on it if two put it in opposite orders, each by more than any stated margin, and it's otherwise too close to tell if one is within that margin. Signs are counted likewise. A percentage is null where the mean size is within the margin. Agreement between methods doesn't show that they're right.", "quantities": [{"quantity": "the free-energy barrier at 25 °C, in kJ/mol, as the largest rise from the separate reactants, their complex or an intermediate", "methods_and_checks": ["Each cluster is a free molecule, whose name gives the bond that breaks after a dash, or as atoms 1 and 2 of its SMILES, and one step's rate isn't a film's etch rate. The functionals' values are def2-TZVPD single points by PySCF 2.15.1, in SMD water unless another continuum is named, on B3LYP-D4's structures, which a learned potential proposed, and with B3LYP-D4's vibrations. Any CCSD(T) is Psi4 1.11's DLPNO, with MP2's correction to the basis limit and ωB97M-V's solvation. The separate reactants are the cluster alone, and the etchant with its waters, each at 1 mol/L but for water, which is pure. Every method's barrier is along the path whose top is the lowest found by ωB97M-V, though it may start from a minimum beside that path, and every method's highest free energy is on that same path, which needn't be the lowest by the other methods. These calculations missed their check against measurements. ωB97M-V's barriers are 13 kJ/mol (17%) off on average for molecules in water, and order 49 of 53 clearly different pairs rightly, but its differences are about as far off as the measured ones are large. Against films' etch rates it's 27 kJ/mol (30%) off for Si, Ge and their compounds, and 44 (54%) too low for metals' oxides. It orders only 24 of 35 clear pairs of films rightly, and wrongly makes nitride faster than silica in dilute HF, and Ge slower than Si in H₂O₂."], "members": [{"member": "Si(OH)₃–SiH₃", "note": "Associative.", "ωB97M-V": 71.1, "PBE0-D3(BJ)": 74.5, "r²SCAN-D4": 68.4, "LC-ωPBE-D3(BJ)": 93.1, "ωB97M-V in C-PCM": 78.1}, {"member": "Si(SiH₃)(OH)₂–SiH₃", "note": "Associative. Its record lists a doubt.", "ωB97M-V": 62.9, "PBE0-D3(BJ)": 69.2, "r²SCAN-D4": 62.9, "LC-ωPBE-D3(BJ)": 88.5, "ωB97M-V in C-PCM": 71.1}, {"member": "Si(SiH₃)₂(OH)–SiH₃", "note": "Associative.", "ωB97M-V": 93.4, "PBE0-D3(BJ)": 98.8, "r²SCAN-D4": 93.6, "LC-ωPBE-D3(BJ)": 114.9, "ωB97M-V in C-PCM": 106.3}], "agreement": {"margin": 4.0, "all methods": {"on_each_member's_sign": {"agree": 3, "disagree": 0}, "on_each_pair's_order": {"agree": 3, "disagree": 0}}, "PBE0-D3(BJ) against ωB97M-V": {"on_each_member's_sign": {"agree": 3, "disagree": 0}, "on_each_pair's_order": {"agree": 3, "disagree": 0}, "mean_difference": 5.03, "mean_absolute_difference_as_percent_of_the_mean_size": 6.6, "mean_absolute_difference_in_changes_between_members_as_percent_of_their_mean_size": 9.5}, "r²SCAN-D4 against ωB97M-V": {"on_each_member's_sign": {"agree": 3, "disagree": 0}, "on_each_pair's_order": {"agree": 3, "disagree": 0}, "mean_difference": -0.833, "mean_absolute_difference_as_percent_of_the_mean_size": 1.3, "mean_absolute_difference_in_changes_between_members_as_percent_of_their_mean_size": 9.5}, "LC-ωPBE-D3(BJ) against ωB97M-V": {"on_each_member's_sign": {"agree": 3, "disagree": 0}, "on_each_pair's_order": {"agree": 3, "disagree": 0}, "mean_difference": 23.0, "mean_absolute_difference_as_percent_of_the_mean_size": 30.4, "mean_absolute_difference_in_changes_between_members_as_percent_of_their_mean_size": 13.4}, "ωB97M-V in C-PCM against ωB97M-V": {"on_each_member's_sign": {"agree": 3, "disagree": 0}, "on_each_pair's_order": {"agree": 3, "disagree": 0}, "mean_difference": 9.37, "mean_absolute_difference_as_percent_of_the_mean_size": 12.4, "mean_absolute_difference_in_changes_between_members_as_percent_of_their_mean_size": 19.3}}}, {"quantity": "the path's highest free energy above the separate reactants at 25 °C, in kJ/mol", "methods_and_checks": ["Each cluster is a free molecule, whose name gives the bond that breaks after a dash, or as atoms 1 and 2 of its SMILES, and one step's rate isn't a film's etch rate. The functionals' values are def2-TZVPD single points by PySCF 2.15.1, in SMD water unless another continuum is named, on B3LYP-D4's structures, which a learned potential proposed, and with B3LYP-D4's vibrations. Any CCSD(T) is Psi4 1.11's DLPNO, with MP2's correction to the basis limit and ωB97M-V's solvation. The separate reactants are the cluster alone, and the etchant with its waters, each at 1 mol/L but for water, which is pure. Every method's barrier is along the path whose top is the lowest found by ωB97M-V, though it may start from a minimum beside that path, and every method's highest free energy is on that same path, which needn't be the lowest by the other methods. These calculations missed their check against measurements. ωB97M-V's barriers are 13 kJ/mol (17%) off on average for molecules in water, and order 49 of 53 clearly different pairs rightly, but its differences are about as far off as the measured ones are large. Against films' etch rates it's 27 kJ/mol (30%) off for Si, Ge and their compounds, and 44 (54%) too low for metals' oxides. It orders only 24 of 35 clear pairs of films rightly, and wrongly makes nitride faster than silica in dilute HF, and Ge slower than Si in H₂O₂."], "members": [{"member": "Si(OH)₃–SiH₃", "ωB97M-V": 71.1, "PBE0-D3(BJ)": 74.5, "r²SCAN-D4": 68.4, "LC-ωPBE-D3(BJ)": 93.1, "ωB97M-V in C-PCM": 78.1}, {"member": "Si(SiH₃)(OH)₂–SiH₃", "ωB97M-V": 62.9, "PBE0-D3(BJ)": 69.2, "r²SCAN-D4": 62.9, "LC-ωPBE-D3(BJ)": 88.5, "ωB97M-V in C-PCM": 71.1}, {"member": "Si(SiH₃)₂(OH)–SiH₃", "ωB97M-V": 93.4, "PBE0-D3(BJ)": 98.8, "r²SCAN-D4": 93.6, "LC-ωPBE-D3(BJ)": 114.9, "ωB97M-V in C-PCM": 106.3}], "agreement": {"margin": 4.0, "all methods": {"on_each_member's_sign": {"agree": 3, "disagree": 0}, "on_each_pair's_order": {"agree": 3, "disagree": 0}}, "PBE0-D3(BJ) against ωB97M-V": {"on_each_member's_sign": {"agree": 3, "disagree": 0}, "on_each_pair's_order": {"agree": 3, "disagree": 0}, "mean_difference": 5.03, "mean_absolute_difference_as_percent_of_the_mean_size": 6.6, "mean_absolute_difference_in_changes_between_members_as_percent_of_their_mean_size": 9.5}, "r²SCAN-D4 against ωB97M-V": {"on_each_member's_sign": {"agree": 3, "disagree": 0}, "on_each_pair's_order": {"agree": 3, "disagree": 0}, "mean_difference": -0.833, "mean_absolute_difference_as_percent_of_the_mean_size": 1.3, "mean_absolute_difference_in_changes_between_members_as_percent_of_their_mean_size": 9.5}, "LC-ωPBE-D3(BJ) against ωB97M-V": {"on_each_member's_sign": {"agree": 3, "disagree": 0}, "on_each_pair's_order": {"agree": 3, "disagree": 0}, "mean_difference": 23.0, "mean_absolute_difference_as_percent_of_the_mean_size": 30.4, "mean_absolute_difference_in_changes_between_members_as_percent_of_their_mean_size": 13.4}, "ωB97M-V in C-PCM against ωB97M-V": {"on_each_member's_sign": {"agree": 3, "disagree": 0}, "on_each_pair's_order": {"agree": 3, "disagree": 0}, "mean_difference": 9.37, "mean_absolute_difference_as_percent_of_the_mean_size": 12.4, "mean_absolute_difference_in_changes_between_members_as_percent_of_their_mean_size": 19.3}}}, {"quantity": "the free energy of the whole reaction with the neutral reagent, between separate molecules with no explicit water at 25 °C, in kJ/mol", "methods_and_checks": ["Each cluster is a free molecule, whose name gives the bond that breaks after a dash, or as atoms 1 and 2 of its SMILES, and one step's rate isn't a film's etch rate. The functionals' values are def2-TZVPD single points by PySCF 2.15.1, in SMD water unless another continuum is named, on B3LYP-D4's structures, which a learned potential proposed, and with B3LYP-D4's vibrations. Any CCSD(T) is Psi4 1.11's DLPNO, with MP2's correction to the basis limit and ωB97M-V's solvation. The separate reactants are the cluster alone, and the etchant with its waters, each at 1 mol/L but for water, which is pure.", "Against eight measured equilibria, ωB97M-V's net reactions are 28 kJ/mol (109%) too favourable for the four in which HF replaces a borate's OH, and 6 (47%) off on average for the rest.", "Against the NBS tables (Wagman et al., J. Phys. Chem. Ref. Data 11, Suppl. 2, 1982), ωB97M-V in SMD hydrates a lone HF 14 kJ/mol (43%) too weakly, and a water 4 kJ/mol (16%) too strongly, which by itself makes the side with HF too high."], "members": [{"member": "Si(OH)₃–SiH₃", "ωB97M-V": -163.8, "PBE0-D3(BJ)": -142.8, "r²SCAN-D4": -160.7, "LC-ωPBE-D3(BJ)": -148.9, "CCSD(T)": -160.9, "ωB97M-V in C-PCM": -165.5}, {"member": "Si(SiH₃)(OH)₂–SiH₃", "ωB97M-V": -163.4, "PBE0-D3(BJ)": -140.1, "r²SCAN-D4": -158.7, "LC-ωPBE-D3(BJ)": -147.7, "CCSD(T)": -158.3, "ωB97M-V in C-PCM": -165.0}, {"member": "Si(SiH₃)₂(OH)–SiH₃", "ωB97M-V": -133.3, "PBE0-D3(BJ)": -108.3, "r²SCAN-D4": -126.1, "LC-ωPBE-D3(BJ)": -116.9, "CCSD(T)": -126.3, "ωB97M-V in C-PCM": -134.7}], "agreement": {"margin": 4.0, "all methods": {"on_each_member's_sign": {"agree": 3, "disagree": 0}, "on_each_pair's_order": {"agree": 2, "disagree": 0, "too_close_to_tell": 1}}, "PBE0-D3(BJ) against ωB97M-V": {"on_each_member's_sign": {"agree": 3, "disagree": 0}, "on_each_pair's_order": {"agree": 2, "disagree": 0, "too_close_to_tell": 1}, "mean_difference": 23.1, "mean_absolute_difference_as_percent_of_the_mean_size": 15.0, "mean_absolute_difference_in_changes_between_members_as_percent_of_their_mean_size": 13.1}, "r²SCAN-D4 against ωB97M-V": {"on_each_member's_sign": {"agree": 3, "disagree": 0}, "on_each_pair's_order": {"agree": 2, "disagree": 0, "too_close_to_tell": 1}, "mean_difference": 5.0, "mean_absolute_difference_as_percent_of_the_mean_size": 3.3, "mean_absolute_difference_in_changes_between_members_as_percent_of_their_mean_size": 13.4}, "LC-ωPBE-D3(BJ) against ωB97M-V": {"on_each_member's_sign": {"agree": 3, "disagree": 0}, "on_each_pair's_order": {"agree": 2, "disagree": 0, "too_close_to_tell": 1}, "mean_difference": 15.7, "mean_absolute_difference_as_percent_of_the_mean_size": 10.2, "mean_absolute_difference_in_changes_between_members_as_percent_of_their_mean_size": 4.9}, "CCSD(T) against ωB97M-V": {"on_each_member's_sign": {"agree": 3, "disagree": 0}, "on_each_pair's_order": {"agree": 2, "disagree": 0, "too_close_to_tell": 1}, "mean_difference": 5.0, "mean_absolute_difference_as_percent_of_the_mean_size": 3.3, "mean_absolute_difference_in_changes_between_members_as_percent_of_their_mean_size": 13.4}, "ωB97M-V in C-PCM against ωB97M-V": {"on_each_member's_sign": {"agree": 3, "disagree": 0}, "on_each_pair's_order": {"agree": 2, "disagree": 0, "too_close_to_tell": 1}, "mean_difference": -1.57, "mean_absolute_difference_as_percent_of_the_mean_size": 1.0, "mean_absolute_difference_in_changes_between_members_as_percent_of_their_mean_size": 1.0}}}]}